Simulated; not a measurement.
{"formula": "CaCuZnGe2", "space_group": "I-4m2", "property": "electric field gradients and quadrupole couplings", "method": {"name": "r²SCAN", "program": "dft", "known_error": "In our tests on 74 crystals, 83 quadrupole couplings of various elements lay typically 10% from the measured ones, and within 25% four times in five, though small ones can be far off."}, "notes": ["The gradients are for atoms at rest. Vzz is the tensor's principal value of largest size. A coupling is the size of eQVzz/h, for the isotope's tabulated quadrupole moment Q (Stone, IAEA, INDC(NDS)-0833, 2021)."], "caution": "Some of these results are doubtful; see the notes after them.", "structure": {"cell": {"a": 4.133, "c": 10.55}, "sites": [["Ca", "2a", 0, 0, 0], ["Cu", "2c", 0, 0.5, 0.25], ["Zn", "2d", 0, 0.5, 0.75], ["Ge", "4e", 0, 0, 0.3831]], "relaxed_in": "r²SCAN", "starting_structure": "a calculated one from the Alexandria database"}, "values": {"sites": {"Ca": {"Vzz_1e21_V_per_m2": 0.52, "asymmetry": 0.0, "isotope": "43Ca", "quadrupole_coupling_size_MHz": 0.518, "highest_NQR_line_MHz": 0.111}, "Cu": {"Vzz_1e21_V_per_m2": -1.41, "asymmetry": 0.0, "Vzz_axis": "along c", "isotope": "63Cu", "quadrupole_coupling_size_MHz": 7.49, "highest_NQR_line_MHz": 3.74}, "Zn": {"Vzz_1e21_V_per_m2": -2.19, "asymmetry": 0.0, "isotope": "67Zn", "quadrupole_coupling_size_MHz": 6.46, "highest_NQR_line_MHz": 1.94}, "Ge": {"Vzz_1e21_V_per_m2": 5.06, "asymmetry": 0.24, "isotope": "73Ge", "quadrupole_coupling_size_MHz": 24.0, "highest_NQR_line_MHz": 3.98}}}, "ground_state": {"method": "r²SCAN", "program": "dft", "energy_above_hull_meV_per_atom": 0, "magnetic_order": "none"}, "notes_on_the_results": {"notes": ["By Löwdin's projections, Cu's d orbitals hold 9.74 electrons, and dxy + dx²−y² − (dxz + dyz)/2 − dz² is +0.02, with z along the axis of Vzz. These counts move charge from anions to cations, so they compare only between sites with like neighbours, and to about 0.03 electron. A positive imbalance makes Vzz more positive, but uneven p orbitals, which aren't counted, often outweigh it.", "At Ca, Zn and Ge, a coarser mesh of k-points may change the gradient by up to a quarter, or by 0.04 × 10²¹ V/m² where it is small."]}, "run_times": {"this_property": ["r²SCAN single point with electric field gradients, 2 runs (5 atoms): 21 s (2,048 k-points) and 49 s (4,608 k-points) on 4 vCPUs (AMD EPYC).", "r²SCAN single point (5 atoms, 972 k-points): 18 s on 4 vCPUs (AMD EPYC).", "Together these used 5.9 vCPU-minutes."]}}